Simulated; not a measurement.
{"material": "amorphous Ti₄₄Si₃₃Ta₂₃ oxide", "family": "optical oxide films and glasses", "design": {"base": "Ti", "second": "Si", "second_percent": 33, "third": "Ta", "third_percent": 23, "fourth": null, "fourth_percent": 0}, "nominal_atomic_percent": {"O": 67.9, "Si": 10.59, "Ta": 7.38, "Ti": 14.13}, "method": "One cell of this glass, which learned potentials quenched from the melt and DFT then relaxed. One cell's values scatter about the glass's. Springs kept the hot anions from pairing. So fast a quench leaves more disorder than a real glass has, and the composition may really crystallise or unmix. VASP then calculated the cells in r²SCAN+rVV10 at one k-point, without spin. A learned potential proposes how the ions follow a strain or a field, and directions in which it slides are pinned. That can leave one cell's modulus a fifth too high. The moduli are Voigt's averages, an upper bound. Neighbours are counted within 1.32 times the cation's usual distance to its three nearest anions, and their means are over the cations. The mean bond length averages each kind of bond's median. The formation energy is from the elements' crystals and molecules, with no correction. The electrons' responses are plain r²SCAN's. The spectrum is of independent electrons on a finer mesh, with the empty bands raised by HSE06's shift. Tauc's line is fitted where α is 30,000 to 200,000 per cm, and no gap is given where it ends well below the cells' lowest transitions. The index is at 633 nm, from ε∞ in a finite field, with that spectrum's dispersion.", "check_against_measurements": {"summary": "Against measurements on dense films and bulk glasses of oxides and oxynitrides, this method's mean error, and its root-mean-square error in a change, were: density 1% low and 5% (45 cases); Young's modulus 18% low and 21% (29 cases); index 1% high and 3% (34 cases); dielectric constant κ 3% low and 37% (76 cases); Tauc gap 13% low and 23% (31 cases, and 1 with no value). Over amorphous materials of all sorts, they were 1% high and 2% for 50 bond lengths, and 1% high and 13% for 53 coordination numbers. No formation energy or thermal conductivity was compared.", "properties": {"density": {"bar": "met", "least_change_taken_as_resolved": "12%"}, "Young's modulus": {"bar": "missed, with an error in a change of 21% (23% among films), against a bar of 11% and 64% for predicting no change", "least_change_taken_as_resolved": "26%"}, "refractive index": {"bar": "missed, with an error in a change of 4.1% among films, against a bar of 3.5% and 19% for predicting no change", "least_change_taken_as_resolved": "7%"}, "dielectric constant κ": {"bar": "missed, with an error in a change of 37% (45% among films), against a bar of 15% and 90% for predicting no change", "least_change_taken_as_resolved": "57%"}, "Tauc gap": {"bar": "missed, with an error in a change of 23%, against a bar of 9% and 39% for predicting no change", "least_change_taken_as_resolved": "26%"}, "mean bond length": {"bar": "missed, with an error in a change of 2.7% among films, against a bar of 2% and 22% for predicting no change", "least_change_taken_as_resolved": "4%"}, "mean coordination number": {"bar": "missed, with an error in a change of 13% (15% among films), against a bar of 10% and 69% for predicting no change", "least_change_taken_as_resolved": "17%"}}}, "atoms_in_the_cell": {"O": 68, "Si": 10, "Ta": 8, "Ti": 14}, "density_g_per_cm3": 4.522, "mean_coordination": 4.938, "mean_bond_length_angstrom": 1.84, "formation_energy_ev_per_atom": -3.084, "failures": ["It gave no elastic constants. They came out unstable, which this method's noise can cause."], "structure_from_the_learned_potential": {"cubic_cell_side_angstrom": 11.061, "positions_angstrom": {"O": [[8.493, 4.415, 4.386], [6.431, 9.985, 7.768], [2.076, 2.159, 2.887], [9.264, 1.374, 5.268], [4.311, 0.779, 7.139], [4.172, 9.238, 10.951], [11.037, 6.602, 0.335], [4.705, 8.943, 2.595], [7.689, 1.312, 7.729], [2.525, 6.641, 10.616], [10.777, 3.456, 2.64], [0.387, 0.971, 7.328], [2.383, 4.677, 4.452], [0.835, 9.45, 7.393], [0.575, 7.043, 8.81], [2.447, 10.608, 1.461], [10.976, 7.331, 6.087], [6.674, 9.162, 0.848], [9.52, 9.447, 4.118], [8.203, 7.217, 4.891], [2.658, 2.36, 8.315], [8.056, 8.924, 9.6], [1.827, 1.856, 0.144], [2.865, 6.955, 5.756], [8.454, 7.236, 7.512], [5.6, 7.625, 8.804], [5.735, 7.072, 4.367], [10.976, 0.407, 2.042], [2.541, 4.618, 1.635], [2.353, 8.906, 3.99], [3.001, 8.021, 8.351], [1.311, 10.708, 9.604], [0.879, 4.673, 9.811], [8.673, 3.9, 7.32], [6.922, 5.247, 9.342], [7.252, 0.322, 10.18], [9.04, 8.177, 1.546], [9.85, 10.688, 8.808], [6.828, 6.309, 1.991], [7.834, 2.088, 1.216], [5.358, 2.673, 8.607], [5.36, 4.17, 0.676], [9.353, 6.034, 2.934], [2.043, 2.221, 5.486], [8.719, 9.835, 6.44], [4.019, 0.713, 9.831], [6.628, 11.052, 5.065], [4.447, 2.571, 4.437], [3.587, 4.44, 9.684], [4.969, 6.526, 0.019], [3.286, 0.277, 4.091], [0.725, 5.966, 3.091], [4.487, 9.106, 5.696], [4.404, 4.64, 6.095], [8.167, 2.858, 9.827], [6.019, 4.552, 3.979], [10.6, 3.508, 5.354], [8.898, 10.213, 0.557], [8.147, 11.001, 2.813], [0.636, 0.175, 4.544], [3.39, 6.582, 3.013], [6.609, 3.134, 6.083], [8.386, 4.509, 0.7], [0.259, 8.79, 2.34], [10.294, 2.556, 0.312], [7.795, 7.05, 10.809], [2.026, 5.135, 7.185], [5.446, 0.123, 1.381]], "Si": [[5.108, 9.585, 1.182], [8.77, 3.014, 0.254], [2.952, 5.315, 5.848], [3.002, 1.868, 4.225], [0.322, 10.741, 8.309], [5.372, 3.682, 5.164], [2.275, 5.438, 3.003], [4.105, 1.636, 8.517], [0.983, 6.263, 10.19], [8.129, 8.651, 0.199]], "Ta": [[1.427, 7.683, 7.252], [7.263, 5.999, 3.751], [6.751, 5.401, 0.259], [7.209, 3.003, 8.241], [7.326, 0.305, 1.047], [5.422, 10.535, 6.372], [4.097, 7.995, 4.116], [0.631, 2.053, 1.585]], "Ti": [[3.79, 5.092, 0.303], [7.333, 7.133, 8.913], [10.579, 7.144, 1.992], [2.182, 4.035, 8.703], [4.079, 7.756, 9.805], [8.472, 10.814, 4.854], [9.791, 9.905, 2.324], [0.349, 1.554, 5.616], [1.868, 10.429, 3.284], [8.733, 3.172, 5.698], [9.235, 8.052, 6.063], [2.544, 0.202, 10.825], [10.396, 4.676, 3.81], [8.026, 10.667, 8.678]]}}, "structure_relaxed_by_dft": {"cubic_cell_side_angstrom": 10.859, "positions_angstrom": {"O": [[8.473, 4.414, 4.55], [6.184, 10.07, 7.433], [2.266, 1.848, 2.898], [9.196, 1.407, 5.105], [4.088, 0.839, 6.923], [4.028, 9.066, 10.678], [10.678, 6.507, 0.297], [4.652, 8.66, 2.538], [7.837, 1.54, 7.563], [2.36, 6.574, 10.418], [10.788, 3.393, 2.972], [0.418, 0.895, 7.221], [2.263, 4.452, 4.29], [0.574, 9.133, 7.112], [0.414, 6.826, 8.552], [2.573, 10.268, 1.495], [10.709, 6.949, 5.72], [6.5, 9.081, 0.781], [9.41, 9.317, 4.078], [7.902, 7.307, 4.755], [2.549, 2.277, 8.283], [7.771, 8.84, 9.327], [1.873, 1.713, 0.135], [2.784, 6.696, 5.501], [8.354, 7.185, 7.301], [5.436, 7.485, 8.504], [5.553, 6.652, 4.411], [10.844, 0.503, 1.985], [2.232, 4.28, 1.508], [2.276, 8.597, 3.927], [2.836, 7.799, 8.052], [1.306, 10.284, 9.388], [0.784, 4.534, 9.672], [8.557, 4.103, 7.37], [6.747, 5.096, 9.171], [7.018, 0.456, 9.913], [8.831, 8.101, 1.519], [9.616, 10.461, 8.671], [6.656, 6.334, 1.995], [7.763, 2.087, 1.315], [5.28, 2.597, 8.509], [5.176, 4.119, 0.737], [9.208, 5.959, 2.992], [2.113, 2.18, 5.47], [8.5, 9.772, 6.338], [3.972, 0.574, 9.619], [6.462, 0.12, 4.832], [4.548, 2.367, 4.408], [3.514, 4.451, 9.469], [4.818, 6.452, 10.837], [3.424, 0.067, 4.322], [0.746, 5.958, 3.021], [4.465, 8.751, 5.546], [4.324, 4.47, 5.941], [8.141, 2.872, 9.768], [6.08, 4.295, 3.817], [10.525, 3.501, 5.584], [8.734, 10.111, 0.455], [8.006, 10.778, 2.726], [0.719, 0.129, 4.485], [3.407, 6.235, 2.684], [6.576, 3.187, 6.114], [8.186, 4.54, 0.844], [0.297, 8.713, 2.267], [10.235, 2.792, 0.511], [7.652, 6.953, 10.545], [1.909, 5.016, 7.006], [5.243, 0.178, 1.374]], "Si": [[4.911, 9.44, 1.159], [8.675, 3.074, 0.408], [2.862, 5.073, 5.677], [3.103, 1.667, 4.291], [0.266, 10.419, 8.138], [5.393, 3.563, 5.072], [2.18, 5.217, 2.842], [4.025, 1.576, 8.363], [0.837, 6.144, 9.976], [7.945, 8.567, 0.13]], "Ta": [[1.289, 7.386, 6.976], [7.21, 5.859, 3.71], [6.561, 5.391, 0.324], [7.093, 3.207, 8.267], [7.113, 0.372, 0.933], [5.115, 10.424, 5.976], [4.019, 7.653, 4.012], [0.802, 2.145, 1.635]], "Ti": [[3.631, 5.016, 0.322], [7.2, 7.097, 8.649], [10.36, 7.074, 1.974], [2.074, 3.946, 8.555], [3.927, 7.611, 9.515], [8.299, 10.71, 4.71], [9.621, 9.835, 2.22], [0.401, 1.528, 5.544], [1.883, 10.151, 3.248], [8.673, 3.139, 5.872], [9.104, 8.035, 5.817], [2.526, 0.047, 10.61], [10.34, 4.704, 4.037], [7.814, 10.647, 8.308]]}}, "run_times": ["melt and quench on the learned potential PET-MAD-S 1.6, 5 runs (96 to 103 atoms): 7,433 to 8,847 s each on 4 vCPUs (AMD EPYC).", "r²SCAN+rVV10 relaxation in VASP, 6 runs (96 to 103 atoms): 530 to 3,626 s each on 16 vCPUs (AMD EPYC, Intel Xeon).", "r²SCAN response to a field in VASP, 4 runs (99 to 103 atoms): 1,497 to 1,653 s each on 16 vCPUs (AMD EPYC, Intel Xeon).", "r²SCAN+rVV10 force constants in VASP, 4 runs (99 to 103 atoms): 579 to 944 s each on 16 vCPUs (AMD EPYC, Intel Xeon).", "r²SCAN+rVV10 elastic constants in VASP, 5 runs (96 to 103 atoms): 806 to 1,267 s each on 16 vCPUs (AMD EPYC, Intel Xeon).", "HSE06 levels in VASP, 4 runs (99 to 103 atoms): 146 to 345 s each on 16 vCPUs (AMD EPYC, Intel Xeon).", "r²SCAN optical spectrum in VASP, 4 runs (99 to 103 atoms): 466 to 949 s each on 16 vCPUs (AMD EPYC, Intel Xeon).", "melt and quench on the learned potential PET-MAD-S 1.6 (with VASP's single points, to correct its pressure) (100 atoms): 5,406 s on 4 vCPUs (AMD EPYC).", "r²SCAN response to a field in VASP (again, by damped steps, as the Born charges had missed their sum rule) (100 atoms): 1,855 s on 16 vCPUs (Intel Xeon).", "r²SCAN+rVV10 elastic constants in VASP, with no result: 998 s on 16 vCPUs (AMD EPYC)."]}